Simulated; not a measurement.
{"formula": "CuSiO3·H2O", "space_group": "R-3", "property": "relaxed structure and ground state", "method": {"name": "LDA", "program": "dft", "in_general": "The crystal is relaxed with density functional theory in a plane-wave PAW code, using LDA, the local density approximation, with spin. DFT starts from a learned potential's guess (PET-MAD or PET-OMat) where that lies near the starting structure, and from the starting structure too where the guess goes far. A few collinear magnetic orders are tried wherever a moment survives, and the relaxation keeps the starting symmetry unless such an order lowers it. All this is at 0 K, for perfectly ordered crystals, without zero-point energy, spin–orbit coupling, a Hubbard U or long-range dispersion forces.", "caveats": ["Its PAW files were made for PBE, and in tests two programs' LDA formation energies typically differed by 0.01 eV per atom, and by 0.02 in oxides."]}, "values": {"volume_Å3_per_atom": 9.48, "density_g_per_cm3": 3.45, "formation_energy_eV_per_atom": -1.808, "band_gap_eV": 0.67, "least_direct_gap_eV": 0.69, "magnetic_order": "antiferromagnetic", "net_spin_moment_μB_per_formula_unit": 0.0, "largest_atomic_spin_moment_μB": 0.53}, "structure": {"cell": {"a": 14.379, "c": 7.627}, "sites": [["Cu", "18f", -0.0023, 0.4049, 0.4262], ["H", "18f", 0.0283, 0.1519, 0.97], ["H", "18f", 0.062, 0.8844, 0.1911], ["Si", "18f", 0.0384, 0.8223, 0.5444], ["O", "18f", 0.016, 0.7145, 0.4409], ["O", "18f", 0.0487, 0.8676, 0.0643], ["O", "18f", 0.068, 0.5588, 0.3861], ["O", "18f", 0.0752, 0.1813, 0.4116]], "relaxed_in": "LDA", "starting_structure": "a measured one from the Crystallography Open Database", "before_relaxation": {"space_group": "R-3", "cell": {"a": 14.566, "c": 7.778}, "sites": [["Cu", "18f", 0.0039, 0.4065, 0.437], ["H", "18f", 0.04, 0.146, 0.941], ["H", "18f", 0.053, 0.891, 0.18], ["Si", "18f", 0.0418, 0.8244, 0.5413], ["O", "18f", 0.0188, 0.7193, 0.4359], ["O", "18f", 0.0398, 0.8578, 0.0785], ["O", "18f", 0.0656, 0.5588, 0.3806], ["O", "18f", 0.0715, 0.1809, 0.4173]]}}, "measured": ["Measured at an unlisted temperature: a = 14.566 Å and c = 7.778 Å (Ribbe et al., American Mineralogist 62, 807, 1977; COD 9000576). The relaxed volume is 4.4% smaller. In the measured cell, the relaxed fractional coordinates put every atom but H within 0.18 Å of its measured place, and every H within 0.32 Å. A measured place of H is often rough, above all where it was found with X-rays, which hardly see H and put it too near the atom that it is bonded to."], "notes_on_the_results": {"notes": ["Relaxed CuSiO₃·H₂O: space group R-3, 48 atoms in the primitive cell, 9.48 Å³ per atom, 3.45 g/cm³", "Neighbours: Cu has 5 O (4 at 1.90 to 1.94 and 1 at 2.34 Å). H1 has 1 O at 1.03 Å, and faces 1 O at 1.52 Å (O–H···O 166°). H2 has 1 O at 0.99 Å, and faces 1 O at 1.79 Å (O–H···O 172°). Si has 4 O at 1.60 to 1.65 Å [SiO₄ tetrahedron, angles 107 to 113°]. O1 and O3 have 1 Si at 1.60 to 1.62 Å and 2 Cu at 1.90 to 1.94 Å. O2 has 2 H at 0.99 and 1.03 Å (111° apart) and 1 Cu at 2.34 Å. O4 has 2 Si at 1.64 and 1.65 Å (127° apart). The shortest Cu–Cu distance is 2.93 Å, Si–Si 2.95 Å and Cu–Si 3.05 Å.", "DFT ends in this structure both from the starting structure and from a learned potential's guess.", "Formation energy: −1.808 eV per atom, from fcc Cu (space group Fm-3m), H₂ molecules, Si (space group Fd-3m) and O₂ molecules.", "Magnetism: antiferromagnetic, with no net moment. Spins are opposed in all of the Cu–Cu pairs at 2.93 Å and in all at 3.12 Å. The spins form (001) layers 1.1 to 1.4 Å apart, two up and two down. The moments within atomic spheres, whose radii are about 0.4 of each atom's shortest bond and so grow with it, are Cu ±0.53 μB.", "This is the lowest state found from 13 collinear starts. On the structure relaxed from parallel spins, rougher runs with fewer k-points give the states these energies in meV per Cu, by the share of Cu–Cu pairs that are opposed: this order (all at 2.92 Å and all at 3.12 Å), −33; none at 2.92 Å and all at 3.12 Å, −29; all at 2.92 Å and 2/3 at 3.12 Å, −25; 2/3 at 2.92 Å and 2/3 at 3.12 Å, −23; parallel (0.6 μB on Cu), 0. With each relaxed and with the full k-points, this state lies 38 meV per Cu below parallel spins. The list leaves out further states, from −21 up.", "Band gap (LDA): 0.67 eV, indirect. The least direct gap is 0.69 eV. That is in the zone of the magnetic cell, which is twice as large as the crystal's primitive cell and folds its bands."]}, "run_times": {"this_calculation": ["The learned potential PET-MAD, first guess at the structure, which DFT may not use (48 atoms): 19 s on 4 vCPUs (Intel Xeon).", "LDA single point, 18 runs (spin-polarised): from 7 s (48 atoms, 3×3×3 k-mesh) to 79 s (48 atoms, 54 k-points, light settings) on 16 vCPUs, summing to 10 min.", "LDA single point (48 atoms, 54 k-points, light settings): 14 s on 4 vCPUs (AMD EPYC).", "LDA relaxation, 5 runs: from 14 s (48 atoms, 32 k-points, spin-polarised, 7 steps) to 48 s (48 atoms, 54 k-points, spin-polarised, 6 steps) on 16 vCPUs, summing to 2.5 min.", "LDA single point with band energies, 2 runs (96 atoms, 54 k-points, spin-polarised): 31 s (bands at 6 k-points) and 71 s (bands at 26 k-points) on 16 vCPUs (AMD EPYC).", "Together these used 3.9 vCPU-hours."]}}